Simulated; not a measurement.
{"formula": "CoAl2", "space_group": "Fd-3m", "property": "orbital make-up of the electronic states", "method": {"name": "r²SCAN, with Löwdin's projections of the states", "program": "our DFT code", "known_error": "In our tests on 61 crystals, our DFT code and VASP agreed within 0.05 eV on a centre and 1 point on a share nine times in ten, but another choice of orbitals often changes a share by 10 to 60% of itself, and typically moves a centre by 0.1 eV, or by 0.3 for an early metal's d and 0.7 for a metal's p."}, "notes": ["Our DFT code projects the states on free atoms' orbitals, made orthogonal by Löwdin's method, and our own script averages over energy, so counts and shares are approximate.", "A shell's centre is the mean energy of the middle 80% of its filled states, over all its element's atoms, and its marks are the means around their 10% and 90% points. Its count includes its share of the bonds, so a formally empty shell has one too.", "Energies are from the Fermi level, and states are counted down to −12 eV, or −17 for Al 3p. A shell may have gaps between its marks, so its centre is a mean and needn't be a level. Weight in a distant band can pull a mark far out, and the centre too.", "Densities of states are of both spins, and are converged to about 5%, except beside narrow peaks and in dips. Those at the Fermi level are averaged over about 0.1 eV, so beside a steep edge they take in its tail.", "The rest of the states lies in shells that aren't named, such as most elements' outer s, or in no orbital, as between the atoms. Most metals' empty p shells aren't projected on, so their neighbours' counts and shares take in part of that weight.", "The remaining notes are on the crystal's structure and ground state.", "r²SCAN puts the magnetic metals Cr, Fe and Co too low in energy beside many of their compounds, so one that has been made can seem unstable, most of all where that element is among its competing phases."], "structure": {"origin_choice": 2, "cell": {"a": 10.777}, "sites": [["Co", "32e", 0.2185, 0.2185, 0.2185], ["Al", "16c", 0, 0, 0], ["Al", "48f", 0.4257, 0.125, 0.125]], "relaxed_in": "r²SCAN", "starting_structure": "a calculated one from the Alexandria database"}, "values": {"filled_shells": {"Co 3d": {"electrons_per_atom": 8.1, "centre_eV": -1.79, "lower_mark_eV": -3.5, "upper_mark_eV": -0.6}, "Al 3p": {"electrons_per_atom": 2.2, "centre_eV": -4.32, "lower_mark_eV": -8.6, "upper_mark_eV": -1.2}}, "states_at_the_fermi_level_per_eV_per_atom": 0.5, "mean_states_per_eV_per_atom_in_ranges_from_the_fermi_level": {"−1.5 to 0 eV": 1.04, "−0.3 to 0 eV": 0.63, "0 to 0.3 eV": 0.39, "0 to 1.5 eV": 0.35}, "shares_at_the_fermi_level_percent": {"Co 3d": 62, "Al 3p": 31, "the rest": 7}, "states_at_the_fermi_level_per_eV_per_atom_of_its_element": {"Co 3d": 0.93, "Al 3p": 0.23}}, "ground_state": {"method": "r²SCAN", "program": "our DFT code", "energy_above_hull_meV_per_atom": 45, "magnetic_order": "none"}, "notes_on_the_results": {"notes": ["Within 1.5 eV of the Fermi level the density of states, per eV and atom and averaged over about 0.1 eV, is highest (2.70) at −1.25 eV. It stays above half of that from −1.48 to −1.07 eV. Within 1.5 eV of the Fermi level it is lowest (0.051) at +0.65 eV."]}, "run_times": {"this_property": ["Our DFT code, r²SCAN single point with density of states (24 atoms, 6×6×6 k-mesh, 11×11×11 k-mesh for the density of states): 22 s on 16 vCPUs (AMD EPYC)."]}}